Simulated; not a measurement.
{"material": "amorphous SiO₂/largely crystalline HfO₂ with an oxide layer of 50% Nb and 50% Tl", "family": "dipole layers between amorphous silica and largely crystalline hafnia", "design": {"dopant": "Nb", "codopant": "Tl", "share": 50}, "added_cations_1e14_per_cm2": {"Nb": 3.63, "Tl": 3.63}, "method": "Learned potentials made this structure. NEP89 quenched the two films, and PET-MAD relaxed them, and then, with every mass set to 25 u, melted the middle of the stack at 5000 K, held it at 3200 K for 4.5 ps, cooled it to 1400 K in 9 ps and then to 100 K, and relaxed it. r²SCAN at 500 eV (PAW, Γ point, dipole correction) then relaxed it for up to 12 steps, towards 0.12 eV/Å. Atoms tagged 0 stayed where the potentials put them, and those tagged 2 moved as one body. The undoped stacks' and crystalline oxides' values were calculated beforehand in the DFT code, with the same PAW files. A threshold shift is the vacuum step of a blank, which is the same stack with a layer of HfO₂, less this stack's.", "check_against_measurements": "This method missed its check: for six elements, differences between mean shifts were 0.32 V off, where 0.25 was allowed and predicting no change gives 0.44. That supports a large change's direction, and not its size. The other quantities are unchecked. No measured shift was compared for Nb. No measured shift was compared for Tl.", "limits": "There is no silicon channel, gate metal or fixed charge, and the layer was put at the interface by hand. The potentials have no explicit long-range electrostatics. PET-MAD's energies favour large dipoles more than r²SCAN's do, so it probably exaggerates differences between layers. The slab's free faces can set its gap. The melt's height is fixed by an assumed volume for each oxide, which the added thickness mostly repeats.", "note": "This is one small glass. Its step scatters from glass to glass by 0.6 to 1.2 V, depending on the layer, so only the mean of many is a prediction. A state's shares are as the DFT code divides it among the atoms, and another division would give other shares.", "zero_of_the_shifts": "The blank only adds HfO₂ to HfO₂, which should shift nothing, yet its vacuum step lies 0.26 ± 0.05 V from that of the stack with no layer, for an unknown cause. So the zero of these shifts is unsure by about that much, and those from the blank were mostly more negative than the measured ones.", "threshold_shift_of_all_cells_V": {"mean": -0.577, "standard_error": 0.077, "cells": 125, "mean_from_the_stack_with_no_layer": -0.313}, "r2SCAN": {"vacuum_step_hafnia_less_silica_eV": -1.464, "slab_gap_eV": 4.026, "highest_filled_state_shares": {"O": 0.64, "Si": 0.0, "Hf": 0.01, "Tl": 0.31, "Nb": 0.04}, "lowest_empty_state_shares": {"O": 0.33, "Si": 0.0, "Hf": 0.04, "Tl": 0.02, "Nb": 0.61}, "threshold_shift_V": 0.514, "largest_force_left_eV_per_angstrom": 0.087, "dopants": {"Nb": {"effective_coordination_number": 3.92, "oxygen_bond_angstrom": 1.875, "share_of_its_oxygens_on_Si": 0.06, "share_of_its_oxygens_on_Hf": 0.62}, "Tl": {"effective_coordination_number": 4.27, "oxygen_bond_angstrom": 2.796, "share_of_its_oxygens_on_Si": 0.3, "share_of_its_oxygens_on_Hf": 0.45}}, "Si_O_Si_bridges": 48, "oxygens_on_one_Si": 1, "O_O_bonds": 0}, "structure_from_the_learned_potentials": {"cell_angstrom": [10.5, 10.5, 29.0], "elements": "O O O O Si O O Si O O O Si O O Si O O Si O O O O O O O O O O Si O Si O Si O O Si O Si O O O O Si O Si O O Si O O Si Si Si O O Si O O O O O Si Si O Si Si O Si Si Si O O O O O O O O O O Hf Hf Hf Hf Hf O Hf O O Hf Hf O O O O O O O O Hf O O O Hf Hf O Hf O O Hf Hf O Hf O O Hf O O O O O O Hf O O Hf Hf Hf O O Hf Hf Hf O Hf O O O O O O O O O Tl Tl O O O O O O Nb Nb O O Nb Nb O O O Tl O Tl", "tags": "01000010101100001000110010110110011101110110101010101000111111100011011021212121222121112212122222112212122111122221211112211211211122221111122111111111111111111111", "positions_angstrom": [[1.927, 1.31, 7.44], [7.974, 7.815, 11.679], [3.949, 4.829, 5.668], [0.362, 1.265, 5.319], [1.901, 1.433, 5.807], [4.692, 8.739, 5.184], [6.59, 5.961, 12.372], [2.369, 4.428, 5.798], [0.93, 1.303, 11.872], [0.579, 6.617, 7.242], [0.684, 6.458, 11.564], [5.083, 5.402, 12.487], [9.398, 4.539, 7.02], [5.057, 4.369, 7.869], [8.849, 8.543, 5.864], [2.846, 0.21, 5.292], [1.05, 9.083, 11.751], [0.757, 1.27, 8.556], [10.086, 7.746, 5.143], [2.122, 8.178, 5.663], [9.281, 10.301, 11.661], [8.84, 5.244, 11.413], [7.41, 8.107, 5.231], [7.438, 3.297, 8.245], [5.338, 2.756, 9.846], [5.612, 6.641, 6.478], [4.899, 7.85, 9.285], [2.462, 7.685, 10.072], [5.364, 5.053, 6.438], [2.891, 4.552, 16.513], [4.461, 2.679, 11.194], [6.166, 9.104, 7.302], [8.04, 3.655, 6.768], [2.888, 2.959, 11.012], [0.091, 5.125, 9.358], [8.847, 8.048, 9.007], [9.86, 1.13, 7.752], [0.35, 10.435, 11.207], [4.597, 1.161, 11.773], [0.811, 2.556, 9.516], [2.357, 2.89, 5.245], [8.088, 9.37, 9.58], [7.547, 6.177, 10.955], [6.804, 4.389, 5.957], [1.319, 2.669, 11.053], [1.598, 4.3, 7.254], [4.318, 8.978, 11.545], [5.981, 8.136, 5.995], [6.692, 10.186, 11.678], [1.528, 5.65, 5.044], [5.171, 10.298, 11.112], [9.491, 1.085, 6.164], [6.135, 3.929, 9.034], [8.904, 10.156, 5.713], [3.611, 9.394, 7.49], [0.962, 7.053, 5.725], [5.015, 3.784, 12.233], [10.347, 8.02, 9.642], [8.037, 6.736, 9.44], [0.753, 0.04, 9.627], [6.522, 5.041, 10.126], [8.003, 9.355, 11.2], [3.98, 7.659, 10.617], [8.875, 8.168, 7.438], [4.966, 9.235, 8.381], [0.256, 5.11, 7.758], [0.491, 3.881, 11.699], [10.378, 5.191, 10.967], [3.306, 9.262, 5.891], [1.005, 7.799, 10.738], [5.127, 10.412, 9.482], [8.444, 2.309, 5.944], [2.587, 6.594, 23.894], [2.594, 0.243, 20.288], [2.583, 1.345, 23.897], [4.158, 0.383, 18.237], [6.085, 9.034, 23.953], [6.161, 2.816, 20.023], [4.332, 1.384, 21.943], [2.33, 8.642, 16.47], [9.586, 5.223, 22.423], [4.335, 2.638, 23.527], [0.836, 7.886, 23.524], [9.55, 4.337, 18.409], [7.834, 7.887, 23.524], [7.819, 8.415, 18.221], [0.766, 6.938, 19.866], [9.674, 0.286, 20.279], [7.834, 1.387, 21.942], [0.836, 2.636, 23.525], [0.892, 1.628, 19.793], [2.586, 9.035, 23.956], [1.136, 5.965, 15.212], [0.837, 4.108, 22.136], [0.831, 1.386, 21.941], [2.586, 3.786, 23.954], [9.584, 6.591, 23.895], [7.832, 6.636, 21.94], [0.998, 3.289, 17.962], [2.594, 9.474, 18.523], [6.084, 6.593, 23.895], [9.586, 3.782, 23.948], [4.378, 8.413, 18.351], [2.588, 10.473, 22.428], [9.53, 9.624, 18.561], [6.085, 1.344, 23.897], [6.085, 5.223, 22.424], [9.33, 0.271, 16.649], [9.696, 5.495, 20.202], [7.824, 6.983, 19.796], [4.322, 1.626, 19.829], [7.835, 9.36, 22.137], [6.085, 10.473, 22.427], [9.586, 9.031, 23.948], [6.086, 3.785, 23.951], [7.883, 1.784, 19.936], [4.333, 6.634, 21.938], [0.782, 5.863, 18.03], [4.411, 5.637, 18.27], [1.104, 2.853, 14.781], [2.557, 2.78, 20.029], [4.335, 4.108, 22.137], [4.335, 7.885, 23.525], [7.78, 2.027, 14.955], [5.307, 7.159, 16.114], [7.836, 2.638, 23.525], [6.053, 9.565, 18.538], [6.108, 4.287, 18.552], [4.335, 9.358, 22.138], [2.543, 5.511, 20.216], [2.734, 4.264, 18.607], [4.376, 6.984, 19.828], [9.587, 10.473, 22.425], [0.839, 9.359, 22.138], [2.586, 5.222, 22.424], [7.835, 4.109, 22.136], [5.93, 0.24, 20.254], [6.122, 8.06, 20.074], [4.376, 3.073, 18.325], [2.548, 8.026, 19.994], [9.656, 4.323, 16.39], [9.586, 1.341, 23.897], [0.834, 6.634, 21.94], [7.842, 5.499, 18.376], [4.226, 1.499, 15.934], [0.644, 0.227, 14.9], [9.989, 8.192, 15.9], [9.537, 8.078, 20.084], [4.538, 5.51, 14.014], [0.933, 0.332, 18.298], [0.696, 8.352, 18.329], [5.939, 4.398, 16.439], [7.808, 1.328, 16.588], [0.967, 4.169, 15.932], [6.309, 0.186, 16.633], [7.809, 2.888, 17.975], [4.615, 5.562, 15.933], [0.946, 7.402, 16.495], [6.052, 5.515, 20.257], [4.174, 6.29, 11.456], [7.809, 0.366, 18.618], [7.729, 7.135, 14.882], [9.644, 2.816, 19.808], [8.002, 2.604, 12.576]]}, "structure_after_r2SCAN": {"cell_angstrom": [10.5, 10.5, 29.0], "elements": "O O O O Si O O Si O O O Si O O Si O O Si O O O O O O O O O O Si O Si O Si O O Si O Si O O O O Si O Si O O Si O O Si Si Si O O Si O O O O O Si Si O Si Si O Si Si Si O O O O O O O O O O Hf Hf Hf Hf Hf O Hf O O Hf Hf O O O O O O O O Hf O O O Hf Hf O Hf O O Hf Hf O Hf O O Hf O O O O O O Hf O O Hf Hf Hf O O Hf Hf Hf O Hf O O O O O O O O O Tl Tl O O O O O O Nb Nb O O Nb Nb O O O Tl O Tl", "tags": "01000010101100001000110010110110011101110110101010101000111111100011011021212121222121112212122222112212122111122221211112211211211122221111122111111111111111111111", "positions_angstrom": [[1.927, 1.31, 7.44], [8.032, 7.85, 11.658], [3.949, 4.829, 5.668], [0.362, 1.265, 5.319], [1.901, 1.433, 5.807], [4.692, 8.739, 5.184], [6.586, 6.03, 12.301], [2.369, 4.428, 5.798], [0.943, 1.333, 11.865], [0.579, 6.617, 7.242], [0.69, 6.481, 11.563], [5.083, 5.462, 12.426], [9.398, 4.539, 7.02], [5.057, 4.369, 7.869], [8.849, 8.543, 5.864], [2.846, 0.21, 5.292], [1.031, 9.105, 11.762], [0.757, 1.27, 8.556], [10.086, 7.746, 5.143], [2.122, 8.178, 5.663], [9.279, 10.351, 11.643], [8.847, 5.277, 11.394], [7.41, 8.107, 5.231], [7.438, 3.297, 8.245], [5.338, 2.769, 9.853], [5.612, 6.641, 6.478], [4.892, 7.853, 9.268], [2.44, 7.734, 10.055], [5.364, 5.053, 6.438], [3.196, 5.256, 16.315], [4.459, 2.708, 11.199], [6.166, 9.104, 7.302], [8.04, 3.655, 6.768], [2.889, 2.993, 11.0], [0.097, 5.141, 9.354], [8.834, 8.082, 9.008], [9.86, 1.13, 7.752], [0.349, 10.46, 11.211], [4.59, 1.183, 11.766], [0.809, 2.564, 9.505], [2.357, 2.89, 5.245], [8.08, 9.408, 9.571], [7.554, 6.204, 10.922], [6.804, 4.389, 5.957], [1.323, 2.694, 11.036], [1.598, 4.3, 7.254], [4.31, 8.986, 11.53], [5.981, 8.136, 5.995], [6.685, 10.193, 11.675], [1.528, 5.65, 5.044], [5.167, 10.31, 11.112], [9.491, 1.085, 6.164], [6.136, 3.929, 9.027], [8.904, 10.156, 5.713], [3.611, 9.394, 7.49], [0.962, 7.053, 5.725], [5.007, 3.828, 12.234], [10.331, 8.037, 9.646], [8.003, 6.776, 9.418], [0.766, 0.05, 9.634], [6.546, 5.037, 10.104], [8.01, 9.392, 11.193], [3.96, 7.68, 10.589], [8.875, 8.168, 7.438], [4.966, 9.235, 8.381], [0.256, 5.11, 7.758], [0.478, 3.895, 11.677], [10.389, 5.219, 10.957], [3.306, 9.262, 5.891], [0.993, 7.831, 10.74], [5.127, 10.417, 9.479], [8.444, 2.309, 5.944], [3.003, 7.246, 23.574], [3.004, 0.867, 19.963], [2.999, 1.997, 23.577], [4.579, 1.009, 17.921], [6.5, 9.686, 23.633], [6.574, 3.452, 19.743], [4.748, 2.037, 21.623], [2.736, 9.199, 16.17], [10.001, 5.875, 22.103], [4.751, 3.29, 23.207], [1.252, 8.539, 23.205], [9.957, 4.962, 18.127], [8.25, 8.539, 23.204], [8.231, 9.042, 17.89], [1.16, 7.593, 19.552], [10.105, 0.917, 19.934], [8.25, 2.039, 21.622], [1.251, 3.289, 23.206], [1.304, 2.263, 19.455], [3.001, 9.687, 23.636], [1.396, 6.57, 14.91], [1.252, 4.76, 21.817], [1.247, 2.038, 21.621], [3.001, 4.438, 23.634], [10.0, 7.243, 23.575], [8.248, 7.289, 21.62], [1.404, 3.927, 17.739], [3.024, 10.091, 18.185], [6.499, 7.246, 23.575], [10.001, 4.435, 23.628], [4.822, 9.025, 17.995], [3.003, 11.125, 22.108], [9.941, 10.26, 18.201], [6.5, 1.997, 23.577], [6.501, 5.876, 22.104], [9.746, 0.98, 16.326], [10.096, 6.146, 19.914], [8.239, 7.629, 19.474], [4.735, 2.247, 19.513], [8.25, 10.012, 21.817], [6.501, 11.126, 22.107], [10.001, 9.683, 23.628], [6.501, 4.437, 23.632], [8.287, 2.4, 19.617], [4.749, 7.287, 21.618], [1.047, 6.525, 17.716], [4.849, 6.284, 17.937], [1.613, 3.461, 14.518], [2.98, 3.395, 19.756], [4.75, 4.76, 21.817], [4.75, 8.538, 23.205], [8.059, 2.67, 14.632], [5.767, 7.715, 15.559], [8.251, 3.29, 23.205], [6.473, 10.208, 18.205], [6.54, 4.9, 18.265], [4.751, 10.01, 21.818], [2.952, 6.16, 19.896], [3.153, 4.87, 18.35], [4.805, 7.635, 19.504], [10.002, 11.125, 22.105], [1.255, 10.012, 21.818], [3.001, 5.875, 22.104], [8.25, 4.762, 21.816], [6.361, 0.882, 19.932], [6.54, 8.712, 19.758], [4.794, 3.712, 18.034], [2.978, 8.659, 19.657], [10.038, 4.797, 16.112], [10.001, 1.993, 23.578], [1.25, 7.286, 21.62], [8.257, 6.135, 18.065], [4.69, 2.158, 15.516], [1.237, 0.832, 14.773], [10.355, 8.862, 15.657], [9.938, 8.73, 19.762], [4.559, 5.698, 13.926], [1.378, 0.986, 17.938], [1.118, 9.008, 18.033], [6.369, 5.0, 16.154], [8.201, 1.993, 16.27], [1.363, 4.778, 15.639], [6.718, 0.838, 16.33], [8.186, 3.516, 17.698], [5.0, 6.153, 15.739], [1.298, 8.014, 16.192], [6.462, 6.163, 19.942], [4.153, 6.284, 11.368], [8.227, 0.991, 18.286], [8.291, 7.082, 14.634], [10.041, 3.448, 19.518], [8.006, 2.691, 12.218]]}, "run_times": ["melt and quench of 2 cells with the learned potential PET-MAD, 64 runs (164 atoms): 2,164 to 11,485 s each on 4 vCPUs (AMD EPYC, Intel Xeon).", "r²SCAN relaxation, 126 runs (164 atoms): 118 to 1,470 s each on 16 vCPUs (AMD EPYC, Intel Xeon).", "HSE06 single point, 4 runs (164 atoms): 446 to 1,003 s each on 16 vCPUs (AMD EPYC, Intel Xeon)."]}